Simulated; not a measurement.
{"formula": "C14H16CuF6N8O6S2", "space_group": "P-1", "property": "refractive index and optical absorption", "method": {"name": "r²SCAN+rVV10 by independent particles, moved to HSE06's gap, without excitons, local fields, phonons or spin–orbit coupling", "program": "dft", "known_error": "We have no test on magnets, and in our tests on 54 other crystals with direct gaps over 1.2 eV, it missed the refractive index measured below the gap by 3% on average."}, "notes": ["In a magnet one shift for all transitions is crude, and those within an ion's own shell, which colour many such crystals, are missing. Local fields, which are strong in a molecule or a molecular ion, would lower the index most along its bonds, and can halve the birefringence, though they hardly changed a carbonate's.", "The onsets share the error of HSE06's gap. In our tests on nine magnetic oxides of copper, HSE06's gap was always wider than the measured one, by 1.4 eV on average.", "Coordinates of k are in the reciprocal axes of the conventional cell.", "The remaining notes are on the crystal's structure and ground state.", "Without a U, the gap in r²SCAN+rVV10 of a compound with moments on an open d shell can be several times too narrow.", "r²SCAN+rVV10 can choose the wrong magnetic order, or give one to a crystal that really has none."], "caution": "Some of these results are doubtful; see the notes after them.", "values": {"refractive_index_at_long_wavelengths": 1.61, "electronic_permittivity": 2.59, "refractive_index_at_589_nm": 1.63, "refractive_index_at_589_nm_by_polarisation": {"nearly perpendicular to the ab plane": 1.58, "at 16° from a": 1.6, "at 42° from b": 1.69}, "birefringence_at_long_wavelengths": 0.102, "birefringence_at_589_nm": 0.107, "abbe_number": 49, "onset_of_direct_absorption_at_1_per_μm_eV": 4.19, "onset_above_band_gap_eV": 0.14, "onset_of_direct_absorption_at_10_per_μm_eV": 6.8, "direct_absorption_at_589_nm_per_μm": 0, "efficiency_of_an_ideal_solar_cell_0.5_μm_thick_by_direct_absorption_percent": 0.0}, "structure": {"cell": {"a": 8.231, "b": 8.637, "c": 9.546, "alpha": 111.93, "beta": 92.03, "gamma": 116.87}, "sites": [["Cu", "1a", 0, 0, 0], ["C", "2i", 0.0723, 0.9185, 0.6809], ["C", "2i", 0.1713, 0.0104, 0.5936], ["C", "2i", 0.2444, 0.2049, 0.687], ["C", "2i", 0.2841, 0.6135, 0.3792], ["C", "2i", 0.4297, 0.2309, 0.1083], ["C", "2i", 0.4239, 0.7784, 0.8237], ["C", "2i", 0.4877, 0.0592, 0.2027], ["O", "2i", 0.034, 0.3235, 0.1261], ["O", "2i", 0.074, 0.6439, 0.1953], ["O", "2i", 0.3144, 0.5702, 0.0973], ["N", "2i", 0.0845, 0.0486, 0.8188], ["N", "2i", 0.1908, 0.2219, 0.8203], ["N", "2i", 0.2633, 0.0854, 0.0955], ["N", "2i", 0.302, 0.9832, 0.1543], ["H", "2i", -0.0049, 0.7674, 0.6532], ["H", "2i", 0.1837, 0.9439, 0.4772], ["H", "2i", 0.2191, 0.3457, 0.914], ["H", "2i", 0.1976, 0.8582, 0.1513], ["H", "2i", 0.3273, 0.3307, 0.6683], ["H", "2i", 0.2749, 0.6845, 0.8019], ["H", "2i", 0.4365, 0.3345, 0.0683], ["H", "2i", 0.4577, 1.0085, 0.7504], ["S", "2i", 0.1631, 0.5281, 0.1767], ["F", "2i", 0.1605, 0.5922, 0.4676], ["F", "2i", 0.3675, 0.5143, 0.3876], ["F", "2i", 0.4146, 0.8002, 0.438]], "relaxed_in": "r²SCAN+rVV10", "starting_structure": "a measured one from the Crystallography Open Database"}, "ground_state": {"method": "r²SCAN+rVV10", "program": "dft", "energy_above_hull_meV_per_atom": 304, "magnetic_order": "ferromagnetic", "kind_of_order_is_decided_in_this_method": false}, "notes_on_the_results": {"notes": ["Every transition is moved up by 1.72 eV, which makes the least direct gap 4.07 eV, as in HSE06. That is also its band gap, to within 0.02 eV.", "The transition across r²SCAN+rVV10's least direct gap, at the zone-boundary point k = (0.5, −0.5, 0.5), is forbidden or nearly so: its Kane energy 2|p|²/m is under 0.01 eV. The first transition at that point whose mean Kane energy is 1 eV or more lies 2.79 eV higher.", "Some polarisation reaches 1 per μm at 4.13 eV, but from 5.04 to 6.23 eV none does, and only at 6.87 eV do they all. The first polarisation lies at 6° from a and the last at 49° from c, 55° apart. In between, the strongest absorption falls back to 0.00 per μm, at 5.91 eV.", "Up to 11 eV, the mean ε₂, smoothed by 0.1 eV, has peaks of 3.8 at 7.4 eV and 2.4 at 9.2 eV.", "A weaker band lies below the main absorption, and the onset at 1 per μm may be either's.", "The remaining notes are on the crystal's structure and ground state.", "Its volume ends 8% smaller than in the measured structure from which it began. The calculation leaves out thermal and zero-point expansion.", "The magnetic order is undecided, since the lowest states are too close to rank with confidence. The spins lie 8.2 Å or more apart and hardly couple, so they would be paramagnetic at all but the lowest temperatures."]}, "run_times": {"this_property": ["HSE06 single point with band energies (53 atoms, 18 k-points, bands at 7 k-points, spin-polarised): 83 s on 32 vCPUs (Intel Xeon).", "r²SCAN+rVV10 single point with independent-particle optics (53 atoms, 80 k-points, 241 bands, k·p interpolation between the k-points, spin-polarised): 1.9 min on 16 vCPUs (AMD EPYC).", "r²SCAN+rVV10 single point with independent-particle optics (53 atoms, 80 k-points, 1 k-point for the optics, 69 empty bands, spin-polarised): 2.7 min on 16 vCPUs (Intel Xeon).", "Together these used 2.0 vCPU-hours."]}}